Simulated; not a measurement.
{"formula": "Ba3Sr2InAl5", "space_group": "P-6m2", "property": "relaxed structure and formation energy", "method": {"name": "r²SCAN", "program": "dft", "known_error": "On alloys and other crystals with few anions or none in our tests, it missed measured formation enthalpies by 0.05 eV per atom and volumes by 1.5% on average. Its competing phases and elements may have used any of our builds. Put on one zero, their energies agreed within 0.13 meV per atom in nine of ten, but about one magnetic run in fifty ended in another state."}, "notes": ["A learned potential took the relaxation's first steps, and DFT finished it. No distortion of lower symmetry was looked for, except any that an order of spins or orbitals brings, so the crystal may be unstable against one.", "The hull is built from a list of measured and predicted phases of these elements, in the same method. Most of those were relaxed by a learned potential and then loosely by DFT, which in a few left the potential's cell as it was.", "The states at the Fermi level are averaged over about 0.1 eV.", "A label such as Ba1 counts that element's sites, in the structure's order.", "Our list of phases has no other structure of this formula, so none was compared."], "caution": "Some of these results are doubtful; see the notes after them.", "structure": {"cell": {"a": 6.053, "c": 11.076}, "sites": [["Ba", "1a", 0, 0, 0], ["Ba", "2h", "1/3", "2/3", 0.3311], ["Sr", "2i", "2/3", "1/3", 0.2028], ["In", "1c", "1/3", "2/3", 0], ["Al", "2g", 0, 0, 0.3217], ["Al", "3k", 0.8213, 0.1787, 0.5]], "relaxed_in": "r²SCAN", "before_relaxation": {"source": "a calculated one from the Open Quantum Materials Database", "space_group": "P-6m2", "cell": {"a": 6.052, "c": 11.06}, "sites": [["Ba", "1a", 0, 0, 0], ["Ba", "2h", "1/3", "2/3", 0.3313], ["Sr", "2i", "2/3", "1/3", 0.2029], ["In", "1c", "1/3", "2/3", 0], ["Al", "2g", 0, 0, 0.3185], ["Al", "3k", 0.8216, 0.1784, 0.5]]}}, "values": {"formation_energy_eV_per_atom": -0.324, "energy_above_hull_meV_per_atom": 30, "cohesive_energy_eV_per_atom": 3.06, "band_gap_eV": 0.0, "states_at_fermi_level_per_eV_per_atom": 0.6, "unenhanced_sommerfeld_coefficient_mJ_per_K2_per_mol_of_atoms": 1.42, "density_g_per_cm3": 3.95, "volume_Å3_per_atom": 31.95, "magnetic_order": "antiferromagnetic", "kind_of_order_is_decided_in_this_method": false, "net_moment_μB_per_formula_unit": 0.0, "dimensions_of_bonding": 3, "is_polar": false, "nearest_neighbours_Å": {"Al–Al": 2.72, "Ba–In": 3.49, "Ba–Al": 3.5, "Sr–Al": 3.67}, "neighbours": {"Ba1": "3 In at 3.49 Å, 2 Al at 3.56 Å and 6 Sr at 4.15 Å", "Ba2": "9 Al (3 at 3.50 and 6 at 3.56 Å), 1 In at 3.67 Å, 1 Ba at 3.74 Å and 3 Sr at 3.77 Å", "Sr": "6 Al (3 at 3.67 and 3 at 3.73 Å), 6 Ba (3 at 3.77 and 3 at 4.15 Å), 3 In at 4.15 Å and 1 Sr at 4.49 Å", "In": "5 Ba (3 at 3.49 and 2 at 3.67 Å) and 6 Sr at 4.15 Å", "Al1": "3 Al at 2.72 Å, 4 Ba (3 at 3.50 and 1 at 3.56 Å) and 3 Sr at 3.73 Å", "Al2": "6 Al (2 at 2.72, 2 at 2.81 and 2 at 3.24 Å), 4 Ba at 3.56 Å and 2 Sr at 3.67 Å [distorted icosahedron]"}, "lowest_mixture_of_other_formulas": [{"formula": "Ba2Sr3InAl5", "space_group": "P-6m2", "share_of_atoms": 0.5, "formation_energy_eV_per_atom": -0.352, "structure_is_from": "OQMD"}, {"formula": "Ba4SrInAl5", "space_group": "P-6m2", "share_of_atoms": 0.5, "formation_energy_eV_per_atom": -0.356, "structure_is_from": "OQMD"}], "energy_above_that_mixture_meV_per_atom": 30}, "notes_on_the_results": {"notes": ["The formation energy is relative to bcc Ba, fcc Sr (ferromagnetic in r²SCAN, unlike the real metal; the moments lower that metal by about 8 meV per Sr atom), tetragonal In and fcc Al.", "The magnetic order is undecided, since the lowest states are too close to rank with confidence. Only some starts reach its moments, and DFT often gives such a metal moments that the real one lacks, so this one's may not be real."]}, "run_times": {"relaxation_and_ground_state": ["The learned potential PET-MAD, first guess at the structure, which DFT may not use (11 atoms): 15 s on 4 vCPUs (AMD EPYC).", "r²SCAN single point, 6 runs (11 atoms): from 12 s (144 k-points, light settings) to 54 s (144 k-points, spin-polarised, light settings) on 4 vCPUs, summing to 3.3 min.", "r²SCAN single point, 5 runs (spin-polarised): from 17 s to 30 s (both of those: 22 atoms, 72 k-points, light settings) on 16 vCPUs, summing to 1.8 min.", "r²SCAN relaxation (11 atoms, 144 k-points, 4 steps): 7 s on 16 vCPUs (AMD EPYC).", "r²SCAN single point with band energies (22 atoms, 192 k-points, bands at 56 k-points, spin-polarised): 56 s on 16 vCPUs (AMD EPYC).", "Together these used 60 vCPU-minutes."]}}